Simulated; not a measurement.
{"material": "amorphous Ti₅₇Si₂₉Ta₁₄ oxide", "family": "optical oxide films and glasses", "design": {"base": "Ti", "second": "Ta", "second_percent": 14, "third": "Si", "third_percent": 29, "fourth": null, "fourth_percent": 0}, "nominal_atomic_percent": {"O": 67.43, "Si": 9.45, "Ta": 4.56, "Ti": 18.57}, "method": "One cell of this glass, which learned potentials quenched from the melt and DFT then relaxed. One cell's values scatter about the glass's. Springs kept the hot anions from pairing. So fast a quench leaves more disorder than a real glass has, and the composition may really crystallise or unmix. VASP then calculated the cells in r²SCAN+rVV10 at one k-point, without spin. A cell counts as relaxed if no force is over 0.15 eV/Å. A learned potential proposes how the ions follow a strain or a field, and directions in which it slides are pinned. That can leave one cell's modulus a fifth too high. The moduli are Voigt's averages, an upper bound. Neighbours are counted within 1.32 times the cation's usual distance to its three nearest anions, and their means are over the cations. The mean bond length averages each kind of bond's median. The formation energy is from the elements' crystals and molecules, whose runs had their own cutoff and k-meshes, with no correction. The electrons' responses are plain r²SCAN's. The spectrum is of independent electrons on a finer mesh, with the empty bands raised by HSE06's shift. Tauc's line is fitted where α is 30,000 to 200,000 per cm, and no gap is given where it ends well below the cells' lowest transitions. The index is at 633 nm, from ε∞ in a finite field, with that spectrum's dispersion.", "check_against_measurements": {"summary": "Against measurements on dense films and bulk glasses of oxides and oxynitrides, this method's mean error, and its root-mean-square error in a change, were: density 1% low and 5% (45 cases); Young's modulus 18% low and 21% (29 cases); index 1% high and 3% (34 cases); dielectric constant κ 3% low and 37% (76 cases); Tauc gap 13% low and 23% (31 cases, and 1 with no value). Over amorphous materials of all sorts, they were 1% high and 2% for 50 bond lengths, and 1% high and 13% for 53 coordination numbers. No formation energy or thermal conductivity was compared.", "properties": {"density": {"bar": "met", "least_change_taken_as_resolved": "12%"}, "Young's modulus": {"bar": "missed, with an error in a change of 21% (23% among films), against a bar of 11% and 64% for predicting no change", "least_change_taken_as_resolved": "26%"}, "refractive index": {"bar": "missed, with an error in a change of 4.1% among films, against a bar of 3.5% and 19% for predicting no change", "least_change_taken_as_resolved": "7%"}, "dielectric constant κ": {"bar": "missed, with an error in a change of 37% (45% among films), against a bar of 15% and 90% for predicting no change", "least_change_taken_as_resolved": "57%"}, "Tauc gap": {"bar": "missed, with an error in a change of 23%, against a bar of 9% and 39% for predicting no change", "least_change_taken_as_resolved": "26%"}, "mean bond length": {"bar": "missed, with an error in a change of 2.7% among films, against a bar of 2% and 22% for predicting no change", "least_change_taken_as_resolved": "4%"}, "mean coordination number": {"bar": "missed, with an error in a change of 13% (15% among films), against a bar of 10% and 69% for predicting no change", "least_change_taken_as_resolved": "17%"}}}, "atoms_in_the_cell": {"O": 66, "Si": 10, "Ta": 4, "Ti": 18}, "density_g_per_cm3": 3.693, "youngs_modulus_gpa": 79.779, "mean_coordination": 4.781, "mean_bond_length_angstrom": 1.816, "formation_energy_ev_per_atom": -3.13, "bulk_modulus_gpa": 59.284, "shear_modulus_gpa": 31.268, "failures": [], "structure_from_the_learned_potential": {"cubic_cell_side_angstrom": 10.95, "positions_angstrom": {"O": [[5.09, 7.461, 4.149], [10.664, 8.885, 8.344], [6.616, 3.811, 9.558], [3.828, 6.5, 1.702], [0.844, 5.338, 6.174], [2.756, 4.435, 2.73], [6.195, 6.675, 7.066], [1.667, 8.102, 1.991], [6.518, 5.645, 1.033], [7.565, 1.509, 10.868], [9.113, 5.588, 0.022], [9.956, 10.537, 6.402], [3.593, 5.999, 7.547], [2.5, 7.18, 4.456], [9.758, 8.237, 1.721], [9.75, 3.047, 10.414], [10.635, 1.14, 8.818], [0.226, 10.928, 0.44], [1.48, 10.525, 7.973], [1.658, 7.77, 7.239], [5.352, 9.412, 6.008], [8.489, 0.582, 3.187], [9.62, 1.63, 5.126], [5.951, 0.631, 1.713], [4.959, 1.506, 10.354], [6.952, 8.237, 1.856], [4.237, 9.124, 0.868], [2.003, 1.287, 3.526], [7.041, 4.271, 6.673], [9.818, 3.532, 7.014], [7.258, 2.802, 3.52], [8.199, 5.738, 8.513], [8.248, 1.789, 8.115], [8.037, 6.031, 3.205], [6.71, 9.748, 10.673], [10.704, 6.388, 9.152], [5.541, 4.862, 3.443], [5.903, 3.22, 1.12], [0.175, 8.259, 5.01], [0.431, 4.528, 0.873], [9.909, 4.036, 4.272], [2.137, 2.089, 0.995], [4.646, 8.323, 8.263], [5.308, 6.164, 9.527], [4.74, 1.304, 4.163], [8.764, 6.158, 6.044], [3.616, 4.314, 10.842], [3.284, 0.911, 6.378], [4.914, 10.796, 8.315], [7.114, 9.39, 8.112], [5.962, 9.924, 3.449], [2.498, 6.937, 10.121], [5.257, 2.321, 7.811], [0.646, 10.154, 2.819], [1.014, 8.882, 10.433], [10.599, 2.044, 2.242], [2.898, 1.587, 8.8], [3.545, 9.628, 4.015], [8.828, 3.804, 1.816], [0.988, 1.921, 6.784], [8.515, 7.908, 9.878], [8.502, 8.96, 4.277], [9.066, 10.433, 9.765], [3.489, 5.041, 5.197], [7.154, 0.419, 5.351], [1.639, 10.144, 5.359]], "Si": [[9.791, 4.226, 0.558], [6.098, 1.725, 0.53], [2.124, 1.008, 7.486], [9.14, 6.446, 9.604], [7.544, 5.794, 7.028], [7.834, 9.346, 9.59], [5.034, 9.038, 4.454], [4.498, 1.299, 8.825], [4.893, 6.747, 8.074], [5.549, 9.502, 7.624]], "Ta": [[4.012, 5.889, 3.624], [5.502, 4.748, 10.751], [9.166, 2.47, 3.428], [2.22, 3.915, 1.089]], "Ti": [[0.249, 9.156, 1.271], [5.901, 9.622, 1.364], [2.394, 6.204, 6.136], [7.092, 4.666, 2.526], [8.351, 7.821, 2.871], [8.746, 10.694, 4.886], [0.112, 10.334, 9.404], [10.159, 1.746, 6.967], [3.025, 7.747, 0.742], [6.865, 3.039, 7.944], [10.092, 4.87, 5.848], [0.996, 0.956, 2.005], [3.137, 0.493, 4.63], [0.451, 9.299, 6.541], [9.003, 1.507, 9.784], [6.405, 0.94, 3.724], [1.572, 8.794, 4.009], [1.134, 7.543, 9.013]]}}, "structure_relaxed_by_dft": {"cubic_cell_side_angstrom": 10.953, "positions_angstrom": {"O": [[5.103, 7.475, 4.04], [10.632, 8.873, 8.257], [6.277, 3.992, 9.612], [4.137, 6.286, 1.502], [0.901, 5.329, 6.139], [2.773, 4.502, 2.751], [6.195, 6.633, 7.24], [1.842, 7.998, 1.879], [6.697, 5.618, 1.078], [7.46, 1.671, 10.779], [9.201, 5.657, 0.068], [9.976, 10.565, 6.371], [3.58, 5.982, 7.634], [2.55, 7.139, 4.449], [9.882, 8.198, 1.782], [9.723, 3.089, 10.402], [10.595, 1.148, 8.834], [0.275, 10.874, 0.442], [1.435, 10.528, 7.961], [1.665, 7.775, 7.188], [5.339, 9.395, 5.955], [8.525, 0.556, 3.201], [9.535, 1.671, 5.172], [6.009, 0.661, 1.69], [4.877, 1.423, 10.372], [7.081, 8.284, 1.834], [4.332, 9.079, 0.908], [1.935, 1.285, 3.59], [7.004, 4.239, 6.722], [9.845, 3.601, 7.0], [7.279, 2.779, 3.477], [8.197, 5.592, 8.593], [8.246, 1.907, 8.146], [8.134, 6.075, 3.292], [6.711, 9.752, 10.632], [10.685, 6.365, 9.062], [5.612, 4.864, 3.482], [5.702, 3.255, 1.132], [0.187, 8.249, 4.96], [0.437, 4.485, 0.908], [9.914, 4.039, 4.278], [2.202, 1.991, 1.055], [4.583, 8.355, 8.209], [5.183, 6.374, 9.737], [4.715, 1.302, 4.119], [8.743, 6.154, 6.124], [3.448, 4.298, 10.817], [3.236, 0.927, 6.366], [4.869, 10.804, 8.261], [7.081, 9.398, 8.059], [6.002, 9.944, 3.418], [2.501, 7.05, 10.086], [5.252, 2.301, 7.838], [0.81, 10.067, 2.775], [0.818, 8.808, 10.357], [10.619, 1.996, 2.238], [2.855, 1.586, 8.79], [3.563, 9.637, 3.955], [8.862, 3.814, 1.836], [0.932, 1.928, 6.794], [8.495, 7.891, 9.791], [8.505, 8.973, 4.313], [9.021, 10.444, 9.715], [3.619, 5.06, 5.25], [7.112, 0.434, 5.345], [1.691, 10.086, 5.351]], "Si": [[9.803, 4.246, 0.565], [6.001, 1.788, 0.516], [2.077, 1.015, 7.481], [9.142, 6.42, 9.603], [7.535, 5.741, 7.108], [7.808, 9.336, 9.53], [5.049, 9.047, 4.391], [4.453, 1.285, 8.826], [4.859, 6.772, 8.191], [5.511, 9.514, 7.572]], "Ta": [[4.056, 5.843, 3.629], [5.326, 4.927, 0.011], [9.191, 2.457, 3.426], [2.194, 3.836, 1.146]], "Ti": [[0.366, 9.065, 1.23], [5.984, 9.646, 1.354], [2.448, 6.195, 6.165], [7.192, 4.722, 2.581], [8.434, 7.846, 2.901], [8.714, 10.71, 4.913], [0.038, 10.318, 9.367], [10.105, 1.803, 6.987], [3.231, 7.628, 0.7], [6.781, 3.129, 8.101], [10.117, 4.918, 5.83], [1.02, 0.895, 2.003], [3.122, 0.487, 4.625], [0.426, 9.29, 6.493], [8.969, 1.542, 9.793], [6.39, 0.968, 3.702], [1.646, 8.765, 4.002], [1.105, 7.528, 8.949]]}}, "run_times": ["melt and quench on the learned potential PET-MAD-S 1.6 (with VASP's single points, to correct its pressure), 6 runs (98 to 102 atoms): 7,231 to 10,977 s each on 4 vCPUs (AMD EPYC).", "r²SCAN+rVV10 relaxation in VASP, 6 runs (98 to 102 atoms): 1,141 to 6,674 s each on 16 vCPUs (AMD EPYC, Intel Xeon).", "r²SCAN response to a field in VASP, 4 runs (98 to 102 atoms): 1,322 to 2,347 s each on 16 vCPUs (AMD EPYC, Intel Xeon).", "r²SCAN response to a field in VASP (again, by damped steps, as the Born charges had missed their sum rule), 2 runs (101 to 102 atoms): 1,986 to 3,739 s each on 16 vCPUs (AMD EPYC, Intel Xeon).", "r²SCAN+rVV10 force constants in VASP, 4 runs (98 to 102 atoms): 564 to 1,155 s each on 16 vCPUs (AMD EPYC, Intel Xeon).", "r²SCAN+rVV10 elastic constants in VASP, 6 runs (98 to 102 atoms): 942 to 2,955 s each on 16 vCPUs (AMD EPYC, Intel Xeon).", "HSE06 levels in VASP, 4 runs (98 to 102 atoms): 183 to 459 s each on 16 vCPUs (AMD EPYC, Intel Xeon).", "r²SCAN optical spectrum in VASP, 4 runs (98 to 102 atoms): 849 to 1,204 s each on 16 vCPUs (AMD EPYC)."]}